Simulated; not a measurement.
{"step": "CH3OH* → CH2OH* + H*", "face": "Mo₅Si₃(110)", "about": "Part of a network of reactions for the thermal atomic layer deposition of Mo5Si3 on itself. The slab was cut from the crystal at rev-vdW-DF2's lattice (a = 9.661, c = 4.905 Å), and is 6.8 Å thick, with its lowest 39% of atoms held and Si outermost. In rev-vdW-DF2 it had the lowest surface energy of 18 endings of 3 low-index faces that aren't polar, each in its smallest cell, at chemical potentials midway between those of the film's equilibria with its two neighbouring solids. In rev-vdW-DF2's tests of this slab with Cl, CO and an adatom, a finer k-mesh than the energies' moved an energy of adsorption by up to 0.01 eV (0.7%), a wider cell (where the site was the same) by 0.010 eV (0.5%), and more held layers by 0.11 eV (5.8%), where the percentages are of those energies' mean size.", "method": "Plane-wave PAW DFT in our DFT code. rev-vdW-DF2 made the structures and vibrations, from starts that learned potentials proposed, and r²SCAN+rVV10, optB88-vdW and RPBE are single points on those structures. optB88-vdW is close kin to rev-vdW-DF2, so their agreement shows little, and RPBE has no dispersion, so it binds large fragments too weakly. A star marks what is adsorbed. Each fragment is alone in its cell on a clean face, where a film that grows is crowded and rough. Energies are electronic, with no zero-point energy unless they say so. The slab is Mo30Si24, with its lowest 21 atoms held, in a cell of 1.01 nm² by 22.5 Å, with a dipole correction. Its k-mesh is 2×2 shifted for structures and 3×3 for energies, which are extrapolated from a Gaussian smearing of 0.2 eV. Each energy had a search for lower electronic states. rev-vdW-DF2's also tested for a magnet, and the other methods have spin only where it found one. Wavenumbers are with the slab held still, so by the reduced mass the stretch of a bond to one of its atoms is too low, by up to about half where that atom is much the lighter. Reactants and products are each at their lowest found, and apart, from runs that aren't among those timed here. Free molecules and solids were relaxed in rev-vdW-DF2 too, in cells and meshes of their own, and each method has one cutoff for them and the slab. Atoms count as bonded within 1.22 times the sum of their covalent radii plus 0.1 Å, and hollows of different stacking aren't told apart.", "search": "The learned potential PET-MAD began 18 scans and 40 guesses with the bonds half made, and refined the lowest, which it also tried at 24 other places. Another learned potential climbed from 32 copies of the lowest tops. DFT tried 3 of the lowest paths, and a lower one may exist. Moves between sites and conformers are taken to be faster than the step. One calculator jumped between all these structures, which is the likely cause of any warning on its trajectory's energy.", "known_errors": ["Against 15 barriers of small molecules on Ru, Rh, Ir and NiAl, derived from measurements (three are those of functionals that match molecular beams, one of them RPBE), the mean absolute error was 0.41 eV (46% of the mean size) in rev-vdW-DF2, 0.50 (55%) in r²SCAN+rVV10, 0.35 (39%) in optB88-vdW and 0.16 (18%) in RPBE. On average rev-vdW-DF2 put the 7 from the gas 0.56 eV (77%) too low, the 5 splittings on the surface 0.29 eV (31%) too low and the 3 recombinations 0.28 eV (22%) too high. In rev-vdW-DF2, 29 differences between them of over 0.2 eV (0.87 on average) were 58% off, and 86% had the right sign. So rev-vdW-DF2 missed our pass mark (0.2 eV and 25%, with differences under 50% off and 85% right in sign). RPBE met it. Trends between faces are barely tested. No measured case had a halogen, a precursor or a large ligand, or was on Mo or a silicide.", "A random 162 steps were searched again on PET-MAD alone, about three times as hard and from another seed. In rev-vdW-DF2 its top was over 0.1 eV lower (about 14% of a typical barrier) in 24, and that much higher in 11. Only 10 of the lower ones were converged saddles that lead to the products, and those were at most 0.5 eV lower.", "As a test of the program alone, VASP made r²SCAN+rVV10 single points on the same structures for 1099 steps of smaller fragments without spin. Its barriers differed from our DFT code's by a mean 0.004 eV (0.6% of their mean size), and by at most 0.03."], "outcome": "The top is a saddle that was converged on DFT's forces, with a negative curvature along its mode. DFT relaxations from its two sides gave the structures before and after it. Those could stop at 0.05 eV/Å, so either may be a shelf and no true minimum.", "top_above_the_reactants_eV": {"rev-vdW-DF2": 0.95, "r²SCAN+rVV10": 1.03, "optB88-vdW": 1.04, "RPBE": 1.07, "range": "0.12 eV, 12% of their mean size (0.09 eV without RPBE)"}, "top_above_the_free_molecule_eV": {"rev-vdW-DF2": 0.32, "r²SCAN+rVV10": 0.26, "optB88-vdW": 0.37, "RPBE": 1.13, "range": "0.87 eV, 167% of their mean size (0.11 eV without RPBE)", "signs": "agree"}, "reaction_energy_eV": {"rev-vdW-DF2": -0.2, "r²SCAN+rVV10": -0.16, "optB88-vdW": -0.18, "RPBE": -0.06, "range": "0.14 eV, 93% of their mean size (0.04 eV without RPBE)", "signs": "agree"}, "rates": {"about": "By transition-state theory, at kT/h over the highest in free energy of the top and the two sides, with no tunnelling, diffusion or count of equivalent paths. Where two fragments meet, a constant is per site, and is to be multiplied by both coverages. The adsorbate's atoms vibrate harmonically on a rigid slab, with imaginary modes and those under 50 cm⁻¹ raised to that, which understates the entropy of what is loosely bound.", "°C": [200, 300, 400], "forward": {"rev-vdW-DF2_zero_point_change_to_the_top_eV": -0.16, "rev-vdW-DF2_prefactor_over_the_top_at_300_°C_per_s": "1.6e+12", "log10_rate_constant_per_s": {"rev-vdW-DF2": [3.7, 5.2, 6.3], "r²SCAN+rVV10": [2.8, 4.5, 5.7], "optB88-vdW": [2.8, 4.5, 5.6], "RPBE": [2.4, 4.2, 5.4], "range": [1.3, 1.0, 0.9], "range_without_RPBE": [0.9, 0.7, 0.7]}}, "backward": {"rev-vdW-DF2_zero_point_change_to_the_top_eV": -0.02, "rev-vdW-DF2_prefactor_over_the_top_at_300_°C_per_s": "1.1e+13", "log10_rate_constant_per_s": {"rev-vdW-DF2": [0.9, 3.1, 4.6], "r²SCAN+rVV10": [0.5, 2.8, 4.3], "optB88-vdW": [0.3, 2.6, 4.2], "RPBE": [1.2, 3.3, 4.8], "range": [0.9, 0.7, 0.6], "range_without_RPBE": [0.6, 0.5, 0.4]}}, "from_the_gas": {"about": "Of an ideal gas that is trapped at every collision, and then either leaves or takes this step, on 15 sites a nm².", "collisions_per_site_and_s_at_10_Pa": [14000.0, 13000.0, 12000.0], "log10_chance_per_collision": {"rev-vdW-DF2": [-7.0, -6.4, -6.0], "r²SCAN+rVV10": [-6.3, -5.9, -5.6], "optB88-vdW": [-7.5, -6.9, -6.4], "RPBE": [-15.6, -13.6, -12.1], "range": [9.3, 7.7, 6.5], "range_without_RPBE": [1.2, 1.0, 0.8]}}}, "in_rev-vdW-DF2": {"apart": {"CH3OH*": "O to 2 Mo", "CH2OH*": "C to 1 Mo; O to 1 Mo", "H*": "H to 2 Mo"}, "along_the_path": {"before": {"eV_against_the_top_on_the_structures_mesh": -0.84, "parting_C1–H2_Å": 1.1, "bonded": "O to 1 Mo"}, "top": {"eV_against_the_top_on_the_structures_mesh": 0.0, "parting_C1–H2_Å": 1.55, "bonded": "C to 1 Mo; H to 1 Mo; O to 1 Mo"}, "after": {"eV_against_the_top_on_the_structures_mesh": -0.27, "parting_C1–H2_Å": 2.21, "bonded": "C to 1 Mo; H to 1 Mo and 1 Si; O to 1 Mo"}}, "at_the_top": {"bonds_to_the_slab_Å": {"C1–Mo(s)": [2.36], "H2–Mo(s)": [1.78], "O5–Mo(s)": [2.23]}, "own_bonds_Å": {"C1–H3": 1.1, "C1–H4": 1.1, "C1–O5": 1.45, "O5–H6": 0.98}, "bader_charge_e": -0.33, "bader_charges_e": {"C1": 0.21, "H2": -0.12, "H3": 0.03, "H4": 0.06, "O5": -1.08, "H6": 0.57}, "work_function_eV": {"clean": 4.92, "with_it": 4.27}, "d_band_centre_of_the_bonded_atoms_when_clean_eV": -0.32, "largest_move_of_a_slab_atom_Å": 0.19, "wavenumbers_cm-1": "908i 114 134 229 306 420 460 654 720 908 1082 1192 1270 1395 1737 2934 3017 3552", "structure_Å": "C1 0.00 0.00 1.41; H2 -1.38 -0.19 0.72; H3 -0.66 0.23 2.26; H4 0.57 -0.90 1.65; O5 0.95 1.09 1.27; H6 0.63 1.90 1.71; Mo(s) -0.56 -0.51 -0.83; Mo(s) 1.33 1.51 -0.89"}}, "notes": ["No barrier was sought between the gas and its adsorbed state."], "run_times": ["a search for a fragment's poses with the learned potential PET-MAD (60 atoms): 260 s on 16 vCPUs (AMD EPYC).", "a search for a step's saddles with the learned potential PET-MAD (60 atoms): 1,165 s on 16 vCPUs (Intel Xeon).", "rev-vdW-DF2 search for a saddle and its ends in our DFT code, with the learned potential PET-MAD choosing the steps (60 atoms): 971 s on 16 vCPUs (AMD EPYC).", "rev-vdW-DF2 relaxation of a slab in our DFT code (54 atoms): 20 s on 16 vCPUs (AMD EPYC).", "rev-vdW-DF2 single point on a slab in our DFT code, with a search for lower electronic states, 3 runs (54 to 60 atoms): 14 to 139 s each on 16 vCPUs (AMD EPYC, Intel Xeon).", "r²SCAN+rVV10 single point on a slab in our DFT code, with a search for lower electronic states, 2 runs (54 to 60 atoms): 105 to 236 s each on 16 vCPUs (Intel Xeon).", "optB88-vdW single point on a slab in our DFT code, with a search for lower electronic states, 2 runs (54 to 60 atoms): 19 to 106 s each on 16 vCPUs (AMD EPYC, Intel Xeon).", "RPBE single point on a slab in our DFT code, with a search for lower electronic states, 2 runs (54 to 60 atoms): 16 to 39 s each on 16 vCPUs (AMD EPYC).", "searches for saddles and their ends with a learned potential, and not DFT (60 atoms): 33 s on one shared H100.", "rev-vdW-DF2 force constants of an adsorbate by finite differences in our DFT code (60 atoms): 548 s on 16 vCPUs (AMD EPYC)."]}